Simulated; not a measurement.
{"formula": "V2RuIr", "space_group": "Amm2", "property": "electric field gradients and quadrupole couplings", "method": {"name": "r²SCAN", "program": "dft", "known_error": "These runs use the DFT code's usual PAW data, as the ground state did."}, "notes": ["The gradients are for atoms at rest. Vzz is the tensor's principal value of largest size. A coupling is the size of eQVzz/h, for the isotope's tabulated quadrupole moment Q (Stone, IAEA, INDC(NDS)-0833, 2021). A site's number counts its element's sites in the structure's order.", "Spin–orbit coupling is left out, which can move the gradients at and beside Ir. In our tests it moved some heavy elements' by next to nothing, and Bi's in Bi₂Se₃ by over half.", "The gradients are those of the magnetic state, whose order, uneven filling of the orbitals or slight distortion can give a site a gradient or an asymmetry that the structure's symmetry forbids. Where it makes a site's atoms differ, the largest is given. An NQR line leaves out the hyperfine field of that order, which would split it.", "The remaining notes are on the crystal's structure and ground state.", "r²SCAN can give a metal moments that are too large, or that the real one lacks, and can choose the wrong order."], "caution": "Some of these results are doubtful; see the notes after them.", "values": {"sites": {"V1": {"Vzz_1e21_V_per_m2": -1.2, "asymmetry": 0.82, "isotope": "51V", "quadrupole_coupling_size_MHz": 1.5, "highest_NQR_line_MHz": 0.299}, "V2": {"Vzz_1e21_V_per_m2": 2.59, "asymmetry": 0.76, "isotope": "51V", "quadrupole_coupling_size_MHz": 3.25, "highest_NQR_line_MHz": 0.654}, "V3": {"Vzz_1e21_V_per_m2": -2.21, "asymmetry": 0.63, "isotope": "51V", "quadrupole_coupling_size_MHz": 2.77, "highest_NQR_line_MHz": 0.569}, "V4": {"Vzz_1e21_V_per_m2": 1.24, "asymmetry": 0.01, "isotope": "51V", "quadrupole_coupling_size_MHz": 1.55, "highest_NQR_line_MHz": 0.333}, "Ru": {"Vzz_1e21_V_per_m2": -2.23, "asymmetry": 0.63, "isotope": "101Ru", "quadrupole_coupling_size_MHz": 24.8, "highest_NQR_line_MHz": 6.97}, "Ir": {"Vzz_1e21_V_per_m2": -4.09, "asymmetry": 0.96, "Vzz_axis": "towards a neighbouring V", "isotope": "191Ir", "quadrupole_coupling_size_MHz": 80.6, "highest_NQR_line_MHz": 46.1}}}, "structure": {"cell": {"a": 4.093, "b": 6.736, "c": 7.882}, "sites": [["V", "2a", 0, 0, 0], ["V", "2a", 0, 0, 0.4391], ["V", "2b", 0.5, 0, 0.1908], ["V", "2b", 0.5, 0, 0.7548], ["Ru", "4d", 0, 0.2221, 0.722], ["Ir", "4e", 0.5, 0.2189, 0.4732]], "relaxed_in": "r²SCAN", "starting_structure": "a calculated one from the Open Quantum Materials Database"}, "ground_state": {"method": "r²SCAN", "program": "dft", "energy_above_hull_meV_per_atom": 18, "magnetic_order": "antiferromagnetic"}, "notes_on_the_results": {"notes": ["By Löwdin's projections in the DFT code, Ir's d orbitals hold 7.92 electrons, and dxy + dx²−y² − (dxz + dyz)/2 − dz² is −0.04, with z along the axis of Vzz. These counts move charge from anions to cations, so they compare only between sites with like neighbours, and to about 0.03 electron. A positive imbalance makes Vzz more positive, but uneven p orbitals, which aren't counted, often outweigh it.", "The gradient at Ir is less sure than the known error says.", "At V1, V2, V3, V4 and Ru, a coarser mesh of k-points may change the gradient by up to a quarter, or by 0.04 × 10²¹ V/m² where it is small.", "Where the asymmetry is near 1, Vzz's sign and axis say little."]}, "run_times": {"this_property": ["r²SCAN single point with electric field gradients (16 atoms, 864 k-points, spin-polarised): 2.8 min on 16 vCPUs (Intel Xeon).", "r²SCAN single point with electric field gradients on a coarser k-mesh as a check (16 atoms, 384 k-points, spin-polarised): 2.5 min on 16 vCPUs (Intel Xeon).", "r²SCAN single point (16 atoms, 384 k-points, spin-polarised): 2.2 min on 16 vCPUs (AMD EPYC).", "Together these used 2.0 vCPU-hours."]}}